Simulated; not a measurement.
{"formula": "KZnAlF6", "space_group": "Pnma", "property": "relaxed structure and formation energy", "method": {"name": "r²SCAN", "program": "dft", "known_error": "On oxides and halides in our tests, it missed measured formation enthalpies by 0.07 eV per atom and volumes by 1% on average. Its competing phases and elements may have used any of our builds. Put on one zero, their energies agreed within 0.13 meV per atom in nine of ten, but about one magnetic run in fifty ended in another state."}, "notes": ["The hull is built from a list of measured and predicted phases of these elements, in the same method. Most of those were relaxed by a learned potential and then loosely by DFT, which in a few left the potential's cell as it was.", "A label such as F1 counts that element's sites, in the structure's order.", "The formation energy is relative to bcc K, hcp Zn, fcc Al and F₂ molecules.", "The gap of a halide in r²SCAN is typically 25 to 35% too narrow, by our tests."], "values": {"formation_energy_eV_per_atom": -3.312, "energy_above_hull_meV_per_atom": 0, "cohesive_energy_eV_per_atom": 4.55, "band_gap_eV": 5.9, "gap_is_direct": true, "least_direct_gap_eV": 5.9, "density_g_per_cm3": 3.53, "volume_Å3_per_atom": 12.84, "magnetic_order": "none", "dimensions_of_bonding": 3, "is_polar": false, "nearest_neighbours_Å": {"Al–F": 1.79, "Zn–F": 1.93, "K–F": 2.72}, "neighbours": {"K": "10 F at 2.72 to 3.19 Å [3 more F at 3.53 to 3.55 Å]", "Zn": "6 F at 1.93 to 2.11 Å [ZnF₆ octahedron, angles 80 to 115°]", "Al": "6 F (2 at 1.79, 2 at 1.80 and 2 at 1.82 Å) [AlF₆ octahedron]", "F1": "2 Al at 1.82 Å (150° apart) and 1 K at 3.19 Å", "F2": "2 Zn at 1.93 and 1.96 Å (124° apart) and 1 K at 2.72 Å", "F3 and F4": "1 Al at 1.79 to 1.80 Å, 1 Zn at 2.07 to 2.11 Å (Al–F–Zn 121 to 131°) and 2 K at 2.81 to 3.15 Å"}, "shortest_distances_of_other_pairs_Å": {"Zn–Al": 3.41, "Zn–Zn": 3.43, "Al–Al": 3.51, "K–Zn": 3.59, "K–Al": 3.94}, "lowest_mixture_of_other_formulas": [{"formula": "KAlF4", "space_group": "P2_1/m", "share_of_atoms": 0.667, "formation_energy_eV_per_atom": -3.653, "structure_is_from": "the Materials Project"}, {"formula": "ZnF2", "space_group": "P4_2/mnm", "share_of_atoms": 0.333, "formation_energy_eV_per_atom": -2.591, "structure_is_from": "the Materials Project"}], "energy_above_that_mixture_meV_per_atom": -13}, "structure": {"cell": {"a": 6.815, "b": 7.013, "c": 9.671}, "sites": [["K", "4c", 0.0106, 0.25, 0.3814], ["Zn", "4c", 0.1921, 0.25, 0.7299], ["Al", "4a", 0, 0, 0], ["F", "4c", 0.0646, 0.25, 0.0181], ["F", "4c", 0.425, 0.25, 0.844], ["F", "8d", 0.1103, 0.5036, 0.8315], ["F", "8d", 0.2337, 0.5591, 0.075]], "relaxed_in": "r²SCAN", "before_relaxation": {"source": "a calculated one from the Open Quantum Materials Database", "space_group": "P2_1/c", "cell": {"a": 6.986, "b": 9.494, "c": 6.544, "beta": 91.54}, "sites": [["K", "4e", 0.2444, 0.1233, 0.4809], ["Zn", "4e", 0.2528, 0.7259, 0.8172], ["Al", "2a", 0, 0, 0], ["Al", "2b", 0.5, 0, 0], ["F", "4e", 0.0156, 0.1749, 0.1058], ["F", "4e", 0.059, 0.57, 0.7479], ["F", "4e", 0.2483, 0.6464, 0.0896], ["F", "4e", 0.2487, 0.0099, 0.9302], ["F", "4e", 0.4468, 0.5662, 0.7502], ["F", "4e", 0.4863, 0.177, 0.0969]]}}, "notes_on_the_results": {"notes": ["DFT reaches this structure both by itself and after a learned potential has taken the relaxation's first steps. No distortion of lower symmetry was looked for, except any that an order of spins or orbitals brings, so the crystal may be unstable against one.", "The crystal's relaxation began in space group P2_1/c with 36 atoms in the primitive cell, and ended within 0.03 Å of the higher symmetry of space group Pnma.", "Through its 6 F, Zn shares corners with 2 Zn (Zn–F–Zn 124°) and 4 Al. Through its 6 F, Al shares corners with 4 Zn and 2 Al (Al–F–Al 150°). That count leaves out K.", "No other structure of this formula was found to lie lower.", "No moments survive from a start with parallel spins.", "The band gap is direct, at Γ."]}, "run_times": {"relaxation_and_ground_state": ["The learned potential PET-MAD, first guess at the structure, which DFT may not use (36 atoms): 17 s on 4 vCPUs (AMD EPYC).", "r²SCAN single point, 3 runs (36 atoms): from 12 s (24 k-points, spin-polarised) to 22 s (96 k-points) on 16 vCPUs (Intel Xeon), summing to 51 s.", "r²SCAN relaxation, 2 runs (36 atoms): 7 s (16 k-points, 5 steps) and 13 s (24 k-points, 8 steps) on 16 vCPUs (AMD EPYC).", "r²SCAN single point with band energies (36 atoms, 24 k-points, bands at 57 k-points): 34 s on 16 vCPUs (Intel Xeon).", "r²SCAN single point with band energies (36 atoms, 24 k-points, bands at 4 k-points): 35 s on 4 vCPUs (Intel Xeon).", "Together these used 31 vCPU-minutes."]}}